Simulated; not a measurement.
{"property": "XPS core-level shifts at a defect", "host": "monoclinic HfO₂", "formula": "HfO2", "space_group": "P2_1/c", "defect": "W on a site of Hf next to a vacancy of Hf", "symbol": "W_Hf–v_Hf(-2)", "charge": -2, "series": ["Core-level shifts of W in monoclinic HfO₂", "Core-level shifts of the host's atoms around a guest on a site of Hf next to a vacancy of Hf in monoclinic HfO₂"], "method": "Every value is calculated by DFT, and not measured, in the plane-wave PAW program VASP 6.6.1. The cell has 144 sites, on a lattice from r²SCAN in our DFT code, with one mean-value k-point, a cutoff of 410 eV and the PAW files Hf_sv_GW, O and W_sv. The start is the lowest state of this charge in an earlier search of many sites, shapes and spins, in r²SCAN and HSE06. Its relaxation is in the meta-GGA r²SCAN, as a closed shell. That state's bonds, charges and core levels are used to choose at most three atoms, within 5.5 Å of the defect. On that structure, r²SCAN, the screened hybrid HSE06 and the GGA PBEsol give each one's binding energy as the difference of two total energies (ΔSCF), without and with a whole core hole. Its electron leaves the cell, the valence electrons relax, and the atoms and the other core electrons are held. The hole has no spin, and there is no spin–orbit coupling. Such an energy holds a constant of the PAW file, so only its shift is given, from a reference in the same supercell. Our own code aligns each cell with the perfect one by its far atoms' core levels, and takes out the potential of a charged defect's images, as Kumagai and Oba's point charges (Phys. Rev. B 89, 195205) in the crystal's calculated static permittivity. Bader charges are from critic2, with the smooth valence density summed in the whole density's basins, so they can differ from all-electron ones. The warm-ups start from neutral atoms' density, which in a charged cell draws a harmless warning from VASP's mixer (BRMIX).", "definitions": "A positive shift is to a higher binding energy. It's that between two peaks of one sample, with one Fermi level, in the limit of few defects. A defect that moves the Fermi level also moves all the peaks together, which isn't counted. A charged defect's own potential is counted, with no screening by free carriers or by a nearby defect of the other sign. The initial-state part is from the Kohn–Sham core level in the ground state, and the screening part is the rest, which is negative where the electrons screen the hole better than at the reference. The final state is the one that an SCF with a closed shell reached, and there are no satellites, widths or intensities. Few atoms lie beside a dilute defect, so a shift doesn't show that its peak could be seen. A small v is a vacancy.", "lab_check": "This method missed its lab check, whose mark was a mean miss of 25%. On 36 shifts of a host's atom with one or two known bonds changed, r²SCAN's mean miss was 0.63 eV, or 56% of the measured shifts' mean size (59% in HSE06 and 52% in PBEsol). Of the 34 that were measured at 0.3 eV or more, it gave 33 the right sign and 1 almost no shift, but it gave the smaller shift of Si–H in silicon the wrong sign. All are lines of O, C, Si, Ge or As, so no metal's line was checked, and none was measured at a lone defect in a bulk crystal. They are of the same bond at a surface, at an interface or in a film, where its strain, screening and charge differ. Our shift was too large in 13 of the 14 where our defect was charged (mostly O–H), and too small in 15 of the 22 where it was neutral. On 6 shifts between two forms of a guest, mostly in heavily doped or implanted samples, r²SCAN's mean miss was 2.55 eV (89%), with every sign right. Most of that miss is from two shifts in SiO₂ between forms of opposite charge, which it made about 2.5 times too large.", "known_error": "In our tests in r²SCAN, a cell about twice as large moved 35 shifts at 16 charged defects by a mean 0.02 eV (1.5% of their mean size) and at most 0.08, and 12 shifts at 6 neutral ones by a mean 0.04 eV (6%) and at most 0.15, at a deep defect in silicon. A cutoff of 600 eV with harder PAW files for the light elements moved 20 shifts by a mean 0.01 eV (0.7%). Like atoms' core levels in the perfect cells differ by up to 0.04 eV, and mostly by under 0.01, so a shift of under 0.1 eV means little. Searching 61 defects again, with three times the random moves, found a lower state at 7 of their 183 stable charges (4%).", "lines": [{"line": "W 4f", "atom": "W1", "which": "the defect's own W", "neighbours_in_r²SCAN": "7 O at 1.77 to 2.29 Å", "Bader_charge_in_r²SCAN_e": 2.99, "against": "the line of W_Hf(+2) in the same crystal", "shift_eV": {"r²SCAN": -1.1, "HSE06": -1.15, "PBEsol": -1.08}, "agreement_between_methods": "The three methods agree on the sign. They span 0.07 eV, or 6% of their mean size.", "parts_in_r²SCAN_eV": {"initial_state": -1.23, "screening": 0.13}, "alignment_and_images_included_in_r²SCAN_eV": -0.91, "reference_sites_in_r²SCAN": [{"neighbours": "7 O at 1.87 to 2.19 Å", "Bader_charge_e": 3.05}], "shift_in_r²SCAN_in_a_cell_of_288_sites_eV": -1.05}, {"line": "O 1s", "atom": "O2", "which": "the O whose bonds the defect changes most, or one of several such, which is on or near a site of its own, 1.8 Å from the nearest part of the defect", "neighbours_in_r²SCAN": "1 W at 1.77 Å and 1 Hf at 2.13 Å", "Bader_charge_in_r²SCAN_e": -1.01, "against": "the line of O on the same kind of site in the perfect crystal", "shift_eV": {"r²SCAN": 0.41, "HSE06": 0.45, "PBEsol": 0.36}, "shift_from_the_mean_line_of_all_its_sites_eV": {"r²SCAN": 0.17, "HSE06": 0.19, "PBEsol": 0.12}, "agreement_between_methods": "The three methods agree on the sign. They span 0.09 eV, or 22% of their mean size.", "parts_in_r²SCAN_eV": {"initial_state": 0.91, "screening": -0.5}, "alignment_and_images_included_in_r²SCAN_eV": -0.55, "reference_sites_in_r²SCAN": [{"share": 0.5, "neighbours": "4 Hf at 2.14 to 2.25 Å", "Bader_charge_e": -1.35, "shift_from_the_mean_eV": 0.24}, {"is_this_atom's": true, "share": 0.5, "neighbours": "3 Hf at 2.04 to 2.14 Å", "Bader_charge_e": -1.29, "shift_from_the_mean_eV": -0.24}], "shift_in_r²SCAN_in_a_cell_of_288_sites_eV": 0.45}, {"line": "O 1s", "atom": "O5", "which": "of the O at and around the defect, the one with the largest initial-state shift, which is on or near a site of its own, 2.1 Å from the nearest part of the defect", "neighbours_in_r²SCAN": "2 Hf at 1.93 to 2.00 Å", "Bader_charge_in_r²SCAN_e": -1.19, "against": "the line of O on the same kind of site in the perfect crystal", "shift_eV": {"r²SCAN": -1.46, "HSE06": -1.51, "PBEsol": -1.41}, "shift_from_the_mean_line_of_all_its_sites_eV": {"r²SCAN": -1.7, "HSE06": -1.77, "PBEsol": -1.64}, "agreement_between_methods": "The three methods agree on the sign. They span 0.10 eV, or 7% of their mean size.", "parts_in_r²SCAN_eV": {"initial_state": -1.32, "screening": -0.14}, "alignment_and_images_included_in_r²SCAN_eV": -0.54, "reference_sites_in_r²SCAN": [{"share": 0.5, "neighbours": "4 Hf at 2.14 to 2.25 Å", "Bader_charge_e": -1.35, "shift_from_the_mean_eV": 0.24}, {"is_this_atom's": true, "share": 0.5, "neighbours": "3 Hf at 2.04 to 2.14 Å", "Bader_charge_e": -1.29, "shift_from_the_mean_eV": -0.24}], "shift_in_r²SCAN_in_a_cell_of_288_sites_eV": -1.48}], "structure_in_r²SCAN": {"shape": "One W lies on a 7-fold site of Hf, with 7 O at 1.77 to 2.29 Å. A 7-fold site of Hf is empty, 3.14 Å from the W.", "largest_force_eV_per_Å": 0.04, "triplet_above_the_closed_shell_at_this_structure_and_k_point_eV": 3.2, "nearest_and_most_shifted_atoms": {"columns": "atom, x, y and z (Å from the defect's middle), Bader charge (e), and initial-state shift (eV; Hf 4f, O 1s and W 4f) from its own site in the perfect crystal, or for one of the defect's own atoms from its reference", "rows": ["W1 -1.153 0.232 -1.038 +2.99 -1.23", "O2 0.234 -0.871 -1.096 -1.01 +0.91", "O3 -0.715 0.796 0.635 -1.03 +0.47", "O4 -0.158 1.660 -1.787 -1.19 +0.80", "O5 0.007 -1.873 1.734 -1.19 -1.32", "O6 -1.966 -1.199 -2.481 -1.32 -0.16", "O7 -2.351 -1.295 0.037 -1.34 -0.19", "O8 -2.921 1.295 -0.204 -1.33 -0.27", "O9 -2.376 1.218 -2.709 -1.32 -0.06", "O10 1.887 1.345 2.600 -1.27 -1.17", "O11 2.822 -1.456 -0.108 -1.29 -1.00", "O12 2.351 1.444 -0.218 -1.27 -0.94", "O13 2.452 -1.399 2.819 -1.29 -1.16", "Hf14 0.721 -2.328 3.549 +2.63 -0.72", "Hf15 3.291 -2.724 1.453 +2.66 -0.46", "Hf16 3.319 2.291 1.479 +2.64 -0.54", "Hf17 -1.668 -2.794 1.498 +2.59 -0.73"]}, "references": {"W_Hf(+2)": "One W lies on a 7-fold site of Hf, with 7 O at 1.87 to 2.19 Å."}, "primitive_cell_Å": ["5.1136 0.0000 -0.0068", "0.0000 5.1816 0.0000", "-0.8647 0.0000 5.2237"], "supercell_matrix": [[-1, 2, -1], [1, 2, 1], [2, -1, -1]], "nearest_image_Å": 12.4}, "run_times": ["r²SCAN relaxation in VASP, with core levels and a triplet's single point, 2 runs (143 to 144 atoms): 771 to 991 s each on 16 vCPUs (AMD EPYC, Intel Xeon).", "r²SCAN relaxation of the perfect cell in VASP, with core levels and Bader charges (144 atoms): 341 s on 16 vCPUs (AMD EPYC).", "r²SCAN single point in VASP, and its Bader charges in critic2, 3 runs (143 to 144 atoms): 242 to 282 s each on 16 vCPUs (AMD EPYC, Intel Xeon).", "r²SCAN single points without a core hole and with each, in VASP, from a semilocal warm-up, 3 runs (143 to 144 atoms): 600 to 939 s each on 16 vCPUs (AMD EPYC, Intel Xeon).", "HSE06 single point without a core hole, in VASP, from a semilocal warm-up, 3 runs (143 to 144 atoms): 1,089 to 2,007 s each on 16 vCPUs (Intel Xeon).", "HSE06 single point with a core hole, in VASP, from a semilocal warm-up, 6 runs (143 to 144 atoms): 1,254 to 2,034 s each on 16 vCPUs (AMD EPYC, Intel Xeon).", "PBEsol single points without a core hole and with each, in VASP, from a semilocal warm-up, 3 runs (143 to 144 atoms): 336 to 785 s each on 16 vCPUs (AMD EPYC).", "PBEsol single point without a core hole, in VASP, from a semilocal warm-up (144 atoms): 222 s on 16 vCPUs (AMD EPYC).", "r²SCAN relaxation in VASP, with core levels and a triplet's single point, 2 runs (287 to 288 atoms): 2,822 to 4,425 s each on 32 vCPUs (AMD EPYC).", "r²SCAN relaxation of the perfect cell in VASP, with core levels (288 atoms): 740 s on 32 vCPUs (AMD EPYC).", "r²SCAN single points without a core hole and with each, in VASP, from a semilocal warm-up, 3 runs (287 to 288 atoms): 1,194 to 2,879 s each on 32 vCPUs (AMD EPYC, Intel Xeon)."]}